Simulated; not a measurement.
{"formula": "NaSc(BH4)4", "space_group": "Cmcm", "property": "effective masses", "method": {"name": "r²SCAN without spin–orbit coupling or phonons, as the bare bands' conductivity masses, averaged over each edge's carriers at 300 K", "program": "The DFT code and BoltzTraP2 26.3.1", "known_error": "We have no test on bands as narrow as its holes', whose masses depend strongly on the functional, and whose real carriers often hop as small polarons, while in our tests the electrons' masses of 12 semiconductors were 8% off HSE06's."}, "notes": ["A carrier's mass is the harmonic mean over directions.", "The distance to the next band is the least at one k-point, among the states within 0.1 eV of the edge.", "A density-of-states mass gives the effective density of states at 300 K, and can lie under the conductivity mass where a band isn't parabolic.", "Coordinates of k are in the reciprocal axes of the conventional cell.", "The remaining notes are on the crystal's structure and ground state.", "The gap in r²SCAN is typically 20 to 30% too narrow, by our tests."], "structure": {"cell": {"a": 8.065, "b": 11.863, "c": 8.91}, "sites": [["Na", "4a", 0, 0, 0], ["Sc", "4c", 0, 0.35, 0.25], ["B", "8f", 0, 0.2386, 0.0387], ["B", "8g", 0.2347, 0.4632, 0.25], ["H", "8f", 0, 0.1835, 0.5737], ["H", "8f", 0, 0.3395, 0.0078], ["H", "8g", 0.1411, 0.019, 0.25], ["H", "8g", 0.2345, 0.8618, 0.25], ["H", "16h", 0.1226, 0.2217, 0.1182], ["H", "16h", 0.1486, 0.4826, 0.1394]], "relaxed_in": "r²SCAN", "starting_structure": "a calculated one from the Materials Project"}, "values": {"electron_mass_mₑ": 2.0, "electron_masses_by_direction_mₑ": {"along a": 1.7, "along b": 2.1, "along c": 2.4}, "electron_density_of_states_mass_mₑ": 2.8, "effective_density_of_conduction_states_at_300_K_per_cm3": 1.2e+20, "conduction_bottom_at": "near k = (0, 1, 0.37)", "distance_to_the_next_conduction_band_eV": 0.0, "hole_mass_mₑ": 4.2, "hole_masses_by_direction_mₑ": {"along a": 4.0, "along c": 4.0, "along b": 4.5}, "hole_density_of_states_mass_mₑ": 3.5, "effective_density_of_valence_states_at_300_K_per_cm3": 1.7e+20, "valence_top_at": "zone-boundary point k = (0, 1, 0)", "distance_to_the_next_valence_band_eV": 0.01}, "ground_state": {"method": "r²SCAN", "program": "dft", "energy_above_hull_meV_per_atom": 0, "magnetic_order": "none"}, "run_times": {"this_property": ["r²SCAN single point with band energies, 6 runs (44 atoms, 36 k-points): from 9 s (bands at 32 k-points) to 24 s (bands at 320 k-points) on 16 vCPUs (AMD EPYC), summing to 92 s.", "r²SCAN single point with band energies (44 atoms, 36 k-points, bands at 1 k-point): 15 s on 4 vCPUs (AMD EPYC).", "BoltzTraP2, band interpolation and Boltzmann transport (44 atoms, 15 bands, 364 irreducible k-points): 12 s on 4 vCPUs (AMD EPYC).", "Together these used 26 vCPU-minutes."]}}